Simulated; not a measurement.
{"formula": "CoRh3Ir4", "space_group": "C2/m", "property": "magnetic ground state among collinear orders", "method": {"name": "r²SCAN", "program": "dft", "known_error": "On metals of V to Ni other than oxides and halides in our tests, it told rightly whether a magnet has a net moment or is an antiferromagnet in 82 of 96, made strong magnets' net moments 14% too large on average, and gave moments to 13 of 22 that have no magnetic order. Its competing phases and elements may have used any of our builds. Put on one zero, their energies agreed within 0.13 meV per atom in nine of ten, but about one magnetic run in fifty ended in another state."}, "notes": ["The moments are spins alone, and a site's is that within a sphere whose radius is about 0.4 of its atom's shortest bond.", "A label such as Rh2 counts that element's sites, in the structure's order.", "The values with spin–orbit coupling rest on a further run, with no atom moved and the spins started along c. All the others leave it out.", "r²SCAN puts the magnetic metals Cr, Fe and Co too low in energy beside many of their compounds, so one that has been made can seem unstable, most of all where that element is among its competing phases.", "Plain r²SCAN's moments in the antiferromagnetic metals that we tested were about right where the measured ones are large, but 1 to 2 μB too high where those are about 2 μB or less. Plain r²SCAN also gives moments, small or large, to many metals that have no magnetic order."], "caution": "Some of these results are doubtful; see the notes after them.", "structure": {"cell": {"a": 17.572, "b": 2.691, "c": 4.653, "beta": 94.96}, "sites": [["Co", "2a", 0, 0, 0], ["Rh", "2d", 0, 0.5, 0.5], ["Rh", "4i", 0.2494, 0, 0.7497], ["Ir", "4i", 0.1236, 0, 0.3728], ["Ir", "4i", 0.3775, 0, 0.1233]], "relaxed_in": "r²SCAN", "starting_structure": "a calculated one from the Alexandria database"}, "values": {"magnetic_order": "antiferromagnetic", "kind_of_order_is_decided_in_this_method": true, "net_moment_μB_per_formula_unit": 0.0, "site_moments_μB": {"Co": [2.09, -2.09], "Rh2": [0.05, -0.05], "Ir1": [0.03, -0.03], "Ir2": [0.09, -0.09]}, "with_spin_orbit": {"sizes_of_spin_moments_μB": {"Co": 2.07}}, "without_it_on_the_same_k_points": {"sizes_of_spin_moments_μB": {"Co": 2.09}}, "list_of_orders": [{"order": "the ground state's order (spins opposed in none of the Co–Co pairs at 2.69 Å, all at 4.66 Å and all at 8.89 Å)", "energy_meV_per_magnetic_atom": -41}, {"order": "spins opposed in none of the Co–Co pairs at 2.69 Å, all at 4.66 Å and none at 8.89 Å", "energy_meV_per_magnetic_atom": -40}, {"order": "spins opposed in none of the Co–Co pairs at 2.69 Å, all at 4.66 Å and half at 8.89 Å", "energy_meV_per_magnetic_atom": -36}, {"order": "spins opposed in none of the Co–Co pairs at 2.69 Å, none at 4.66 Å and all at 8.89 Å", "energy_meV_per_magnetic_atom": -17.9}, {"order": "parallel spins", "energy_meV_per_magnetic_atom": 0}, {"order": "spins opposed in all of the Co–Co pairs at 2.69 Å, none at 4.66 Å and half at 8.89 Å", "energy_meV_per_magnetic_atom": 34}]}, "ground_state": {"method": "r²SCAN", "program": "dft", "energy_above_hull_meV_per_atom": 20}, "notes_on_the_results": {"notes": ["By their coarse meshes of k-points, the list's energies can be several meV off.", "Spins are parallel out to 2.69 Å, and opposed in all of the Co–Co pairs at 4.65 Å and in 2/3 at 5.38 Å.", "This is the lowest state found from 11 collinear starts. The list's distances and energies, per Co, are from rougher runs with fewer k-points, on the structure relaxed from parallel spins. With the two compared states relaxed and with the full k-points, this state lies 41 meV per Co below parallel spins. The list leaves out further states, from +26 up."]}}